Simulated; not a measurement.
{"material": "amorphous Sr₀.₈Ga₀.₂O₁.₁ on 4H-SiC", "family": "amorphous insulators on GaN and silicon carbide", "design": {"channel": "4H-SiC", "host": "Sr", "guest": "Ga", "share": 0.2, "nitrogen": 0}, "what": "one periodic stack of amorphous Sr₀.₈Ga₀.₂O₁.₁ and 4H-SiC(0001), with two interfaces", "formula": "Ga10Sr40C120H24O67Si120", "method": "Quenched from the melt with the learned potential PET-MAD, and partly relaxed in r²SCAN with the channel's inner planes held. The barriers use this stack's line-up, HSE06 edges for the channel, and dielectric-dependent PBE0 edges for the vibrating glass. The channel is two mirrored halves, whose backs are capped with hydrogen and face each other across a gap.", "check_against_measurements": {"summary": "Barriers for holes were compared with 18 photoemission values from three groups, mostly of simple oxides on GaN. A change of insulator within one group's values was 0.63 eV off, against 1.03 eV for predicting no change, but among the metal oxides alone it was hardly better than predicting no change. Barriers for electrons failed the same check (1.6 eV off, no better than no change), and oxynitrides, the interface's own dipole and the other properties are unchecked.", "properties": {"barrier for holes": {"bar": "missed, with an error in a change of 0.63 eV, where 0.5 was allowed and predicting no change gives 1.03", "least_change_taken_as_resolved": "0.65 eV"}}, "failed": {"barrier for electrons": "an error in a change of 1.63 eV, against a bar of 0.50 and 1.60 for predicting no change"}}, "known_limit": "Against 12 measured cases on GaN and SiC, ten of this method's conduction edges were within about 0.8 eV, as often high as low. MgO's was about 3 eV too low, and that of an oxide of Al and Ti 1.5 eV too high. So a change in the barrier for electrons between insulators was no better than predicting none.", "caveats": ["By our own rule, a cell is partly crystallised if its cations' strongest Bragg peak is over half a perfect crystal's. Glassy ones have 0.15 to 0.4 of it, and some lie between.", "The hybrid's gaps of these glasses can miss those of real films by about 2 eV either way. Silica's is 9.9 eV against a measured 8.9 (Afanas'ev and Stesmans, 2000), and MgO's barriers on GaN are 2.3 eV for holes and 0.1 for electrons, against a measured 1.2 and 2.8 (Supardan and colleagues, 2019)."], "quench_ps": 13.8, "partly_crystallised": false, "strongest_bragg_peak_of_the_cations": 0.191, "barriers_ev": {"electrons": 0.095, "holes": 1.564}, "r2scan_gap_at_one_k_point_ev": 1.619, "largest_force_left_ev_angstrom": 0.096, "structure_from_learned_potential": {"lattice_angstrom": [[9.228, 5.328, 0.0], [-9.228, 5.328, 0.0], [0.0, 0.0, 51.407]], "sites_fractional": [["Si", 0.9979, 0.5044, 0.5358], ["Si", 0.1682, 0.8344, 0.5343], ["Si", 0.0034, 0.0027, 0.5339], ["Si", 0.1699, 0.3338, 0.5341], ["Si", 0.3359, 0.6652, 0.536], ["Si", 0.3331, 0.1645, 0.5331], ["Si", 0.5007, 0.4976, 0.5335], ["Si", 0.6641, 0.833, 0.5232], ["Si", 0.5012, 0.005, 0.5319], ["Si", 0.6647, 0.3291, 0.5326], ["Si", 0.8385, 0.6749, 0.5333], ["Si", 0.8313, 0.1675, 0.5336], ["C", 0.169, 0.6662, 0.5225], ["C", 0.3335, 0.0002, 0.5205], ["C", 0.1675, 0.168, 0.5209], ["C", 0.3355, 0.5008, 0.5217], ["C", 0.4967, 0.8335, 0.5206], ["C", 0.4997, 0.3326, 0.5206], ["C", 0.6657, 0.6653, 0.5206], ["C", 0.834, 0.0013, 0.5208], ["C", 0.6689, 0.1667, 0.5197], ["C", 0.832, 0.5023, 0.5216], ["C", 0.0036, 0.8374, 0.5206], ["C", 0.0008, 0.3345, 0.5228], ["Si", 0.1667, 0.6659, 0.4852], ["Si", 0.3329, 0.0002, 0.4841], ["Si", 0.1671, 0.1669, 0.4844], ["Si", 0.3328, 0.4997, 0.4847], ["Si", 0.4977, 0.8329, 0.4833], ["Si", 0.4994, 0.3329, 0.4842], ["Si", 0.6663, 0.6649, 0.4833], ["Si", 0.8346, 0.0014, 0.4833], ["Si", 0.6673, 0.1673, 0.4837], ["Si", 0.8338, 0.5007, 0.4847], ["Si", 0.0015, 0.8341, 0.4843], ["Si", 0.0003, 0.3343, 0.4851], ["C", 0.1667, 0.5, 0.472], ["C", 0.3333, 0.8333, 0.472], ["C", 0.1667, 1.0, 0.472], ["C", 0.3333, 0.3333, 0.472], ["C", 0.5, 0.6667, 0.472], ["C", 0.5, 0.1667, 0.472], ["C", 0.6667, 0.5, 0.472], ["C", 0.8333, 0.8333, 0.472], ["C", 0.6667, 1.0, 0.472], ["C", 0.8333, 0.3333, 0.472], ["C", 0.0, 0.6667, 0.472], ["C", 0.0, 0.1667, 0.472], ["Si", 0.1667, 0.5, 0.4351], ["Si", 0.3333, 0.8333, 0.4351], ["Si", 0.1667, 1.0, 0.4351], ["Si", 0.3333, 0.3333, 0.4351], ["Si", 0.5, 0.6667, 0.4351], ["Si", 0.5, 0.1667, 0.4351], ["Si", 0.6667, 0.5, 0.4351], ["Si", 0.8333, 0.8333, 0.4351], ["Si", 0.6667, 1.0, 0.4351], ["Si", 0.8333, 0.3333, 0.4351], ["Si", 0.0, 0.6667, 0.4351], ["Si", 0.0, 0.1667, 0.4351], ["C", 0.1667, 0.6667, 0.4229], ["C", 0.3333, 0.0, 0.4229], ["C", 0.1667, 0.1667, 0.4229], ["C", 0.3333, 0.5, 0.4229], ["C", 0.5, 0.8333, 0.4229], ["C", 0.5, 0.3333, 0.4229], ["C", 0.6667, 0.6667, 0.4229], ["C", 0.8333, 0.0, 0.4229], ["C", 0.6667, 0.1667, 0.4229], ["C", 0.8333, 0.5, 0.4229], ["C", 0.0, 0.8333, 0.4229], ["C", 0.0, 0.3333, 0.4229], ["Si", 0.1667, 0.6667, 0.3861], ["Si", 0.3333, 0.0, 0.3861], ["Si", 0.1667, 0.1667, 0.3861], ["Si", 0.3333, 0.5, 0.3861], ["Si", 0.5, 0.8333, 0.3861], ["Si", 0.5, 0.3333, 0.3861], ["Si", 0.6667, 0.6667, 0.3861], ["Si", 0.8333, 0.0, 0.3861], ["Si", 0.6667, 0.1667, 0.3861], ["Si", 0.8333, 0.5, 0.3861], ["Si", 0.0, 0.8333, 0.3861], ["Si", 0.0, 0.3333, 0.3861], ["C", 1.0, 0.5, 0.374], ["C", 0.1667, 0.8333, 0.374], ["C", 0.0, 0.0, 0.374], ["C", 0.1667, 0.3333, 0.374], ["C", 0.3333, 0.6667, 0.374], ["C", 0.3333, 0.1667, 0.374], ["C", 0.5, 0.5, 0.374], ["C", 0.6667, 0.8333, 0.374], ["C", 0.5, 1.0, 0.374], ["C", 0.6667, 0.3333, 0.374], ["C", 0.8333, 0.6667, 0.374], ["C", 0.8333, 0.1667, 0.374], ["Si", 1.0, 0.5, 0.3372], ["Si", 0.1667, 0.8333, 0.3372], ["Si", 0.0, 0.0, 0.3372], ["Si", 0.1667, 0.3333, 0.3372], ["Si", 0.3333, 0.6667, 0.3372], ["Si", 0.3333, 0.1667, 0.3372], ["Si", 0.5, 0.5, 0.3372], ["Si", 0.6667, 0.8333, 0.3372], ["Si", 0.5, 1.0, 0.3372], ["Si", 0.6667, 0.3333, 0.3372], ["Si", 0.8333, 0.6667, 0.3372], ["Si", 0.8333, 0.1667, 0.3372], ["C", 0.1667, 0.6667, 0.3249], ["C", 0.3333, 0.0, 0.3249], ["C", 0.1667, 0.1667, 0.3249], ["C", 0.3333, 0.5, 0.3249], ["C", 0.5, 0.8333, 0.3249], ["C", 0.5, 0.3333, 0.3249], ["C", 0.6667, 0.6667, 0.3249], ["C", 0.8333, 0.0, 0.3249], ["C", 0.6667, 0.1667, 0.3249], ["C", 0.8333, 0.5, 0.3249], ["C", 0.0, 0.8333, 0.3249], ["C", 0.0, 0.3333, 0.3249], ["H", 0.1667, 0.6667, 0.3041], ["H", 0.3333, 0.0, 0.3041], ["H", 0.1667, 0.1667, 0.3041], ["H", 0.3333, 0.5, 0.3041], ["H", 0.5, 0.8333, 0.3041], ["H", 0.5, 0.3333, 0.3041], ["H", 0.6667, 0.6667, 0.3041], ["H", 0.8333, 0.0, 0.3041], ["H", 0.6667, 0.1667, 0.3041], ["H", 0.8333, 0.5, 0.3041], ["H", 0.0, 0.8333, 0.3041], ["H", 0.0, 0.3333, 0.3041], ["Si", 0.9968, 0.4984, 0.0084], ["Si", 0.1691, 0.8447, 0.0009], ["Si", 0.0003, 0.0032, 0.0001], ["Si", 0.17, 0.3348, 0.9983], ["Si", 0.3313, 0.6654, 0.999], ["Si", 0.3352, 0.1711, 0.0018], ["Si", 0.5021, 0.5038, 0.9975], ["Si", 0.6619, 0.8314, 0.9984], ["Si", 0.4988, 0.9998, 0.9991], ["Si", 0.6622, 0.3329, 0.9991], ["Si", 0.8388, 0.6711, 0.9973], ["Si", 0.8286, 0.1688, 0.9983], ["C", 0.1643, 0.6702, 0.0118], ["C", 0.336, 0.0034, 0.0131], ["C", 0.166, 0.1685, 0.0127], ["C", 0.3342, 0.5013, 0.0116], ["C", 0.4965, 0.8328, 0.0118], ["C", 0.5016, 0.3382, 0.0122], ["C", 0.6702, 0.6683, 0.0108], ["C", 0.8317, 0.0029, 0.0107], ["C", 0.6653, 0.1683, 0.0118], ["C", 0.8299, 0.5002, 0.0118], ["C", 0.9997, 0.8363, 0.0123], ["C", 0.9993, 0.3316, 0.0117], ["Si", 0.1674, 0.6682, 0.0496], ["Si", 0.3341, 0.0007, 0.0493], ["Si", 0.1667, 0.1672, 0.049], ["Si", 0.3346, 0.5003, 0.0483], ["Si", 0.4997, 0.833, 0.0485], ["Si", 0.5003, 0.3346, 0.0488], ["Si", 0.6673, 0.6671, 0.0479], ["Si", 0.8325, 0.0002, 0.0482], ["Si", 0.666, 0.1664, 0.0486], ["Si", 0.8314, 0.5001, 0.0494], ["Si", 0.9994, 0.8341, 0.0489], ["Si", 0.9998, 0.3317, 0.0494], ["C", 0.1667, 0.5, 0.0611], ["C", 0.3333, 0.8333, 0.0611], ["C", 0.1667, 1.0, 0.0611], ["C", 0.3333, 0.3333, 0.0611], ["C", 0.5, 0.6667, 0.0611], ["C", 0.5, 0.1667, 0.0611], ["C", 0.6667, 0.5, 0.0611], ["C", 0.8333, 0.8333, 0.0611], ["C", 0.6667, 1.0, 0.0611], ["C", 0.8333, 0.3333, 0.0611], ["C", 0.0, 0.6667, 0.0611], ["C", 0.0, 0.1667, 0.0611], ["Si", 0.1667, 0.5, 0.098], ["Si", 0.3333, 0.8333, 0.098], ["Si", 0.1667, 1.0, 0.098], ["Si", 0.3333, 0.3333, 0.098], ["Si", 0.5, 0.6667, 0.098], ["Si", 0.5, 0.1667, 0.098], ["Si", 0.6667, 0.5, 0.098], ["Si", 0.8333, 0.8333, 0.098], ["Si", 0.6667, 1.0, 0.098], ["Si", 0.8333, 0.3333, 0.098], ["Si", 0.0, 0.6667, 0.098], ["Si", 0.0, 0.1667, 0.098], ["C", 0.1667, 0.6667, 0.1102], ["C", 0.3333, 0.0, 0.1102], ["C", 0.1667, 0.1667, 0.1102], ["C", 0.3333, 0.5, 0.1102], ["C", 0.5, 0.8333, 0.1102], ["C", 0.5, 0.3333, 0.1102], ["C", 0.6667, 0.6667, 0.1102], ["C", 0.8333, 0.0, 0.1102], ["C", 0.6667, 0.1667, 0.1102], ["C", 0.8333, 0.5, 0.1102], ["C", 0.0, 0.8333, 0.1102], ["C", 0.0, 0.3333, 0.1102], ["Si", 0.1667, 0.6667, 0.1469], ["Si", 0.3333, 0.0, 0.1469], ["Si", 0.1667, 0.1667, 0.1469], ["Si", 0.3333, 0.5, 0.1469], ["Si", 0.5, 0.8333, 0.1469], ["Si", 0.5, 0.3333, 0.1469], ["Si", 0.6667, 0.6667, 0.1469], ["Si", 0.8333, 0.0, 0.1469], ["Si", 0.6667, 0.1667, 0.1469], ["Si", 0.8333, 0.5, 0.1469], ["Si", 0.0, 0.8333, 0.1469], ["Si", 0.0, 0.3333, 0.1469], ["C", 1.0, 0.5, 0.1591], ["C", 0.1667, 0.8333, 0.1591], ["C", 0.0, 0.0, 0.1591], ["C", 0.1667, 0.3333, 0.1591], ["C", 0.3333, 0.6667, 0.1591], ["C", 0.3333, 0.1667, 0.1591], ["C", 0.5, 0.5, 0.1591], ["C", 0.6667, 0.8333, 0.1591], ["C", 0.5, 1.0, 0.1591], ["C", 0.6667, 0.3333, 0.1591], ["C", 0.8333, 0.6667, 0.1591], ["C", 0.8333, 0.1667, 0.1591], ["Si", 1.0, 0.5, 0.1959], ["Si", 0.1667, 0.8333, 0.1959], ["Si", 0.0, 0.0, 0.1959], ["Si", 0.1667, 0.3333, 0.1959], ["Si", 0.3333, 0.6667, 0.1959], ["Si", 0.3333, 0.1667, 0.1959], ["Si", 0.5, 0.5, 0.1959], ["Si", 0.6667, 0.8333, 0.1959], ["Si", 0.5, 1.0, 0.1959], ["Si", 0.6667, 0.3333, 0.1959], ["Si", 0.8333, 0.6667, 0.1959], ["Si", 0.8333, 0.1667, 0.1959], ["C", 0.1667, 0.6667, 0.2082], ["C", 0.3333, 0.0, 0.2082], ["C", 0.1667, 0.1667, 0.2082], ["C", 0.3333, 0.5, 0.2082], ["C", 0.5, 0.8333, 0.2082], ["C", 0.5, 0.3333, 0.2082], ["C", 0.6667, 0.6667, 0.2082], ["C", 0.8333, 0.0, 0.2082], ["C", 0.6667, 0.1667, 0.2082], ["C", 0.8333, 0.5, 0.2082], ["C", 0.0, 0.8333, 0.2082], ["C", 0.0, 0.3333, 0.2082], ["H", 0.1667, 0.6667, 0.229], ["H", 0.3333, 0.0, 0.229], ["H", 0.1667, 0.1667, 0.229], ["H", 0.3333, 0.5, 0.229], ["H", 0.5, 0.8333, 0.229], ["H", 0.5, 0.3333, 0.229], ["H", 0.6667, 0.6667, 0.229], ["H", 0.8333, 0.0, 0.229], ["H", 0.6667, 0.1667, 0.229], ["H", 0.8333, 0.5, 0.229], ["H", 0.0, 0.8333, 0.229], ["H", 0.0, 0.3333, 0.229], ["Sr", 0.5414, 0.5062, 0.7539], ["O", 0.8906, 0.6216, 0.8156], ["O", 0.6072, 0.1621, 0.9167], ["O", 0.5061, 0.491, 0.5656], ["Ga", 0.7328, 0.4431, 0.8103], ["Sr", 0.7885, 0.8636, 0.7314], ["O", 0.9405, 0.1491, 0.9029], ["O", 0.5045, 0.0095, 0.9674], ["Sr", 0.7892, 0.917, 0.8697], ["O", 0.3304, 0.165, 0.5649], ["O", 0.2433, 0.674, 0.9099], ["O", 0.1983, 0.3195, 0.6988], ["Sr", 0.0265, 0.8739, 0.5974], ["O", 0.496, 0.6776, 0.6559], ["Ga", 0.0495, 0.1523, 0.8278], ["O", 0.2006, 0.6499, 0.6882], ["O", 0.6165, 0.9732, 0.6067], ["O", 0.0226, 0.0193, 0.6373], ["O", 0.3776, 0.9849, 0.7341], ["Sr", 0.444, 0.3173, 0.9347], ["O", 0.3801, 0.3576, 0.6149], ["O", 0.3157, 0.4055, 0.9049], ["O", 0.6388, 0.3391, 0.7283], ["O", 0.2595, 0.6026, 0.8206], ["Sr", 0.4326, 0.8571, 0.8259], ["O", 0.3021, 0.1092, 0.6669], ["O", 0.6205, 0.1041, 0.6688], ["Ga", 0.7423, 0.5001, 0.7051], ["O", 0.329, 0.5392, 0.7489], ["Ga", 0.8226, 0.3828, 0.7458], ["Sr", 0.4277, 0.8495, 0.6701], ["O", 0.5027, 0.5027, 0.9661], ["O", 0.0486, 0.9658, 0.7382], ["O", 0.2451, 0.2637, 0.8411], ["Sr", 0.272, 0.1406, 0.7155], ["Sr", 0.1191, 0.7883, 0.7183], ["Sr", 0.3201, 0.5643, 0.8671], ["Sr", 0.4693, 0.6635, 0.9359], ["O", 0.9193, 0.1759, 0.8469], ["O", 0.6499, 0.8261, 0.9674], ["O", 0.8182, 0.1532, 0.5657], ["O", 0.7409, 0.7093, 0.6146], ["O", 0.3637, 0.6766, 0.5672], ["Sr", 0.0914, 0.3637, 0.9273], ["Sr", 0.1425, 0.024, 0.7819], ["Ga", 0.3432, 0.3228, 0.5807], ["O", 0.0795, 0.2361, 0.7949], ["O", 0.5643, 0.8494, 0.7125], ["Ga", 0.176, 0.0193, 0.9536], ["O", 0.231, 0.0657, 0.9205], ["O", 0.9893, 0.0098, 0.5648], ["O", 0.0094, 0.7497, 0.8893], ["O", 0.6667, 0.6191, 0.7102], ["O", 0.0096, 0.0013, 0.9679], ["O", 0.0565, 0.5054, 0.8649], ["Sr", 0.8203, 0.275, 0.8797], ["Sr", 0.9915, 0.4145, 0.8206], ["Sr", 0.7461, 0.884, 0.5813], ["Sr", 0.3441, 0.8496, 0.5946], ["Sr", 0.3306, 0.4383, 0.803], ["O", 0.9292, 0.477, 0.9169], ["Sr", 0.0078, 0.3505, 0.595], ["O", 0.1817, 0.8397, 0.6306], ["O", 0.8662, 0.6659, 0.9665], ["Sr", 0.403, 0.5798, 0.7003], ["O", 0.5074, 0.0092, 0.5633], ["O", 0.332, 0.1681, 0.9703], ["Sr", 0.4385, 0.7882, 0.7543], ["O", 0.6535, 0.3021, 0.5636], ["O", 0.7829, 0.363, 0.7803], ["Sr", 0.7936, 0.1177, 0.6408], ["Sr", 0.0846, 0.7925, 0.8434], ["O", 0.0233, 0.3584, 0.6442], ["Sr", 0.0876, 0.6334, 0.9517], ["Ga", 0.1347, 0.9509, 0.6543], ["Sr", 0.0229, 0.3932, 0.6941], ["O", 0.1707, 0.8411, 0.5654], ["O", 0.3069, 0.6587, 0.9681], ["Sr", 0.7535, 0.7263, 0.6618], ["O", 0.9853, 0.5065, 0.567], ["O", 0.1594, 0.3278, 0.9676], ["Ga", 0.6513, 0.1715, 0.9508], ["O", 0.7013, 0.3122, 0.8364], ["O", 0.9155, 0.5433, 0.7235], ["Sr", 0.198, 0.2681, 0.6516], ["O", 0.1787, 0.8625, 0.9689], ["O", 0.6472, 0.7651, 0.7691], ["O", 0.8201, 0.1795, 0.966], ["O", 0.1864, 0.337, 0.5663], ["Sr", 0.7354, 0.7431, 0.8106], ["O", 0.8341, 0.6982, 0.5641], ["O", 0.5866, 0.7729, 0.8435], ["Sr", 0.1571, 0.1704, 0.8853], ["Sr", 0.3614, 0.9443, 0.9051], ["Sr", 0.6195, 0.0971, 0.7139], ["Sr", 0.5552, 0.2597, 0.6492], ["Sr", 0.4333, 0.1831, 0.8379], ["O", 0.3467, 0.9542, 0.86], ["Sr", 0.8258, 0.9855, 0.9382], ["O", 0.9907, 0.9542, 0.8281], ["O", 0.5693, 0.45, 0.8005], ["Sr", 0.4847, 0.6195, 0.6123], ["Sr", 0.1243, 0.2976, 0.7488], ["Sr", 0.4983, 0.1789, 0.7695], ["Sr", 0.8075, 0.6387, 0.9208], ["Ga", 0.6575, 0.145, 0.585], ["O", 0.7335, 0.2762, 0.6125], ["O", 0.7558, 0.4824, 0.6697], ["O", 0.3519, 0.0151, 0.8016], ["O", 0.6981, 0.777, 0.9096], ["Ga", 0.062, 0.6099, 0.8931], ["O", 0.012, 0.8088, 0.6773], ["O", 0.3268, 0.2524, 0.7594], ["Sr", 0.7361, 0.4992, 0.592], ["O", 0.874, 0.2548, 0.7322], ["O", 0.6591, 0.3312, 0.9671], ["Sr", 0.0299, 0.6132, 0.6547]]}, "structure_after_r2scan": {"lattice_angstrom": [[9.228, 5.328, 0.0], [-9.228, 5.328, 0.0], [0.0, 0.0, 51.407]], "sites_fractional": [["Si", 0.998, 0.502, 0.536], ["Si", 0.1684, 0.8329, 0.5343], ["Si", 0.002, 0.0, 0.5341], ["Si", 0.17, 0.3322, 0.5339], ["Si", 0.336, 0.6633, 0.5357], ["Si", 0.3325, 0.1627, 0.5333], ["Si", 0.5003, 0.4965, 0.5335], ["Si", 0.664, 0.8325, 0.5228], ["Si", 0.5013, 0.0038, 0.5321], ["Si", 0.6639, 0.3267, 0.5331], ["Si", 0.8385, 0.6722, 0.5333], ["Si", 0.8312, 0.1654, 0.5334], ["C", 0.1685, 0.6646, 0.5226], ["C", 0.3335, 0.9988, 0.5206], ["C", 0.1664, 0.1656, 0.521], ["C", 0.3353, 0.4994, 0.5215], ["C", 0.4967, 0.8325, 0.5206], ["C", 0.4996, 0.3313, 0.5209], ["C", 0.666, 0.665, 0.5207], ["C", 0.8339, 0.9999, 0.5206], ["C", 0.6686, 0.1655, 0.5198], ["C", 0.8317, 0.5, 0.5219], ["C", 0.0034, 0.8355, 0.5208], ["C", 0.0008, 0.3333, 0.5228], ["Si", 0.1665, 0.6654, 0.4854], ["Si", 0.333, 0.0002, 0.4843], ["Si", 0.1669, 0.1661, 0.4845], ["Si", 0.3327, 0.4992, 0.4847], ["Si", 0.4976, 0.8329, 0.4832], ["Si", 0.4993, 0.3325, 0.4844], ["Si", 0.6663, 0.6647, 0.4832], ["Si", 0.8348, 0.0013, 0.4832], ["Si", 0.6672, 0.1672, 0.4838], ["Si", 0.8338, 0.5001, 0.4849], ["Si", 0.0018, 0.8339, 0.4845], ["Si", 0.0003, 0.3341, 0.4852], ["C", 0.1667, 0.5, 0.472], ["C", 0.3333, 0.8333, 0.472], ["C", 0.1667, 1.0, 0.472], ["C", 0.3333, 0.3333, 0.472], ["C", 0.5, 0.6667, 0.472], ["C", 0.5, 0.1667, 0.472], ["C", 0.6667, 0.5, 0.472], ["C", 0.8333, 0.8333, 0.472], ["C", 0.6667, 1.0, 0.472], ["C", 0.8333, 0.3333, 0.472], ["C", 0.0, 0.6667, 0.472], ["C", 0.0, 0.1667, 0.472], ["Si", 0.1667, 0.5, 0.4351], ["Si", 0.3333, 0.8333, 0.4351], ["Si", 0.1667, 1.0, 0.4351], ["Si", 0.3333, 0.3333, 0.4351], ["Si", 0.5, 0.6667, 0.4351], ["Si", 0.5, 0.1667, 0.4351], ["Si", 0.6667, 0.5, 0.4351], ["Si", 0.8333, 0.8333, 0.4351], ["Si", 0.6667, 1.0, 0.4351], ["Si", 0.8333, 0.3333, 0.4351], ["Si", 0.0, 0.6667, 0.4351], ["Si", 0.0, 0.1667, 0.4351], ["C", 0.1667, 0.6667, 0.4229], ["C", 0.3333, 0.0, 0.4229], ["C", 0.1667, 0.1667, 0.4229], ["C", 0.3333, 0.5, 0.4229], ["C", 0.5, 0.8333, 0.4229], ["C", 0.5, 0.3333, 0.4229], ["C", 0.6667, 0.6667, 0.4229], ["C", 0.8333, 0.0, 0.4229], ["C", 0.6667, 0.1667, 0.4229], ["C", 0.8333, 0.5, 0.4229], ["C", 0.0, 0.8333, 0.4229], ["C", 0.0, 0.3333, 0.4229], ["Si", 0.1667, 0.6667, 0.3861], ["Si", 0.3333, 0.0, 0.3861], ["Si", 0.1667, 0.1667, 0.3861], ["Si", 0.3333, 0.5, 0.3861], ["Si", 0.5, 0.8333, 0.3861], ["Si", 0.5, 0.3333, 0.3861], ["Si", 0.6667, 0.6667, 0.3861], ["Si", 0.8333, 0.0, 0.3861], ["Si", 0.6667, 0.1667, 0.3861], ["Si", 0.8333, 0.5, 0.3861], ["Si", 0.0, 0.8333, 0.3861], ["Si", 0.0, 0.3333, 0.3861], ["C", 1.0, 0.5, 0.374], ["C", 0.1667, 0.8333, 0.374], ["C", 0.0, 0.0, 0.374], ["C", 0.1667, 0.3333, 0.374], ["C", 0.3333, 0.6667, 0.374], ["C", 0.3333, 0.1667, 0.374], ["C", 0.5, 0.5, 0.374], ["C", 0.6667, 0.8333, 0.374], ["C", 0.5, 1.0, 0.374], ["C", 0.6667, 0.3333, 0.374], ["C", 0.8333, 0.6667, 0.374], ["C", 0.8333, 0.1667, 0.374], ["Si", 1.0, 0.5, 0.3372], ["Si", 0.1667, 0.8333, 0.3372], ["Si", 0.0, 0.0, 0.3372], ["Si", 0.1667, 0.3333, 0.3372], ["Si", 0.3333, 0.6667, 0.3372], ["Si", 0.3333, 0.1667, 0.3372], ["Si", 0.5, 0.5, 0.3372], ["Si", 0.6667, 0.8333, 0.3372], ["Si", 0.5, 1.0, 0.3372], ["Si", 0.6667, 0.3333, 0.3372], ["Si", 0.8333, 0.6667, 0.3372], ["Si", 0.8333, 0.1667, 0.3372], ["C", 0.1667, 0.6667, 0.3249], ["C", 0.3333, 0.0, 0.3249], ["C", 0.1667, 0.1667, 0.3249], ["C", 0.3333, 0.5, 0.3249], ["C", 0.5, 0.8333, 0.3249], ["C", 0.5, 0.3333, 0.3249], ["C", 0.6667, 0.6667, 0.3249], ["C", 0.8333, 0.0, 0.3249], ["C", 0.6667, 0.1667, 0.3249], ["C", 0.8333, 0.5, 0.3249], ["C", 0.0, 0.8333, 0.3249], ["C", 0.0, 0.3333, 0.3249], ["H", 0.1667, 0.6667, 0.3041], ["H", 0.3333, 0.0, 0.3041], ["H", 0.1667, 0.1667, 0.3041], ["H", 0.3333, 0.5, 0.3041], ["H", 0.5, 0.8333, 0.3041], ["H", 0.5, 0.3333, 0.3041], ["H", 0.6667, 0.6667, 0.3041], ["H", 0.8333, 0.0, 0.3041], ["H", 0.6667, 0.1667, 0.3041], ["H", 0.8333, 0.5, 0.3041], ["H", 0.0, 0.8333, 0.3041], ["H", 0.0, 0.3333, 0.3041], ["Si", 0.9965, 0.4972, 0.0091], ["Si", 0.1687, 0.8428, 0.0008], ["Si", 0.0013, 0.0021, 0.0001], ["Si", 0.1694, 0.3345, 0.9989], ["Si", 0.333, 0.665, 0.9995], ["Si", 0.3344, 0.1695, 0.0016], ["Si", 0.5017, 0.5012, 0.9978], ["Si", 0.6623, 0.8302, 0.9987], ["Si", 0.4989, 0.9988, 0.9992], ["Si", 0.6623, 0.3312, 0.9992], ["Si", 0.8386, 0.6696, 0.9977], ["Si", 0.8287, 0.1671, 0.9987], ["C", 0.1645, 0.6689, 0.0119], ["C", 0.3356, 0.0021, 0.0129], ["C", 0.1662, 0.168, 0.0127], ["C", 0.3347, 0.5004, 0.0118], ["C", 0.4975, 0.8326, 0.012], ["C", 0.5011, 0.336, 0.0121], ["C", 0.6697, 0.6668, 0.0109], ["C", 0.8325, 0.0016, 0.0107], ["C", 0.6653, 0.1669, 0.012], ["C", 0.8297, 0.4988, 0.012], ["C", 0.9999, 0.8353, 0.0124], ["C", 0.9988, 0.3309, 0.0121], ["Si", 0.1673, 0.6681, 0.0497], ["Si", 0.3339, 0.0005, 0.0491], ["Si", 0.1669, 0.1671, 0.0489], ["Si", 0.3349, 0.5, 0.0483], ["Si", 0.4999, 0.8329, 0.0485], ["Si", 0.5, 0.3338, 0.0487], ["Si", 0.6673, 0.6668, 0.0479], ["Si", 0.8326, 0.9999, 0.0481], ["Si", 0.6657, 0.1659, 0.0486], ["Si", 0.8311, 0.4996, 0.0496], ["Si", 0.9994, 0.834, 0.0488], ["Si", 0.9996, 0.3315, 0.0496], ["C", 0.1667, 0.5, 0.0611], ["C", 0.3333, 0.8333, 0.0611], ["C", 0.1667, 1.0, 0.0611], ["C", 0.3333, 0.3333, 0.0611], ["C", 0.5, 0.6667, 0.0611], ["C", 0.5, 0.1667, 0.0611], ["C", 0.6667, 0.5, 0.0611], ["C", 0.8333, 0.8333, 0.0611], ["C", 0.6667, 1.0, 0.0611], ["C", 0.8333, 0.3333, 0.0611], ["C", 0.0, 0.6667, 0.0611], ["C", 0.0, 0.1667, 0.0611], ["Si", 0.1667, 0.5, 0.098], ["Si", 0.3333, 0.8333, 0.098], ["Si", 0.1667, 1.0, 0.098], ["Si", 0.3333, 0.3333, 0.098], ["Si", 0.5, 0.6667, 0.098], ["Si", 0.5, 0.1667, 0.098], ["Si", 0.6667, 0.5, 0.098], ["Si", 0.8333, 0.8333, 0.098], ["Si", 0.6667, 1.0, 0.098], ["Si", 0.8333, 0.3333, 0.098], ["Si", 0.0, 0.6667, 0.098], ["Si", 0.0, 0.1667, 0.098], ["C", 0.1667, 0.6667, 0.1102], ["C", 0.3333, 0.0, 0.1102], ["C", 0.1667, 0.1667, 0.1102], ["C", 0.3333, 0.5, 0.1102], ["C", 0.5, 0.8333, 0.1102], ["C", 0.5, 0.3333, 0.1102], ["C", 0.6667, 0.6667, 0.1102], ["C", 0.8333, 0.0, 0.1102], ["C", 0.6667, 0.1667, 0.1102], ["C", 0.8333, 0.5, 0.1102], ["C", 0.0, 0.8333, 0.1102], ["C", 0.0, 0.3333, 0.1102], ["Si", 0.1667, 0.6667, 0.1469], ["Si", 0.3333, 0.0, 0.1469], ["Si", 0.1667, 0.1667, 0.1469], ["Si", 0.3333, 0.5, 0.1469], ["Si", 0.5, 0.8333, 0.1469], ["Si", 0.5, 0.3333, 0.1469], ["Si", 0.6667, 0.6667, 0.1469], ["Si", 0.8333, 0.0, 0.1469], ["Si", 0.6667, 0.1667, 0.1469], ["Si", 0.8333, 0.5, 0.1469], ["Si", 0.0, 0.8333, 0.1469], ["Si", 0.0, 0.3333, 0.1469], ["C", 1.0, 0.5, 0.1591], ["C", 0.1667, 0.8333, 0.1591], ["C", 0.0, 0.0, 0.1591], ["C", 0.1667, 0.3333, 0.1591], ["C", 0.3333, 0.6667, 0.1591], ["C", 0.3333, 0.1667, 0.1591], ["C", 0.5, 0.5, 0.1591], ["C", 0.6667, 0.8333, 0.1591], ["C", 0.5, 1.0, 0.1591], ["C", 0.6667, 0.3333, 0.1591], ["C", 0.8333, 0.6667, 0.1591], ["C", 0.8333, 0.1667, 0.1591], ["Si", 1.0, 0.5, 0.1959], ["Si", 0.1667, 0.8333, 0.1959], ["Si", 0.0, 0.0, 0.1959], ["Si", 0.1667, 0.3333, 0.1959], ["Si", 0.3333, 0.6667, 0.1959], ["Si", 0.3333, 0.1667, 0.1959], ["Si", 0.5, 0.5, 0.1959], ["Si", 0.6667, 0.8333, 0.1959], ["Si", 0.5, 1.0, 0.1959], ["Si", 0.6667, 0.3333, 0.1959], ["Si", 0.8333, 0.6667, 0.1959], ["Si", 0.8333, 0.1667, 0.1959], ["C", 0.1667, 0.6667, 0.2082], ["C", 0.3333, 0.0, 0.2082], ["C", 0.1667, 0.1667, 0.2082], ["C", 0.3333, 0.5, 0.2082], ["C", 0.5, 0.8333, 0.2082], ["C", 0.5, 0.3333, 0.2082], ["C", 0.6667, 0.6667, 0.2082], ["C", 0.8333, 0.0, 0.2082], ["C", 0.6667, 0.1667, 0.2082], ["C", 0.8333, 0.5, 0.2082], ["C", 0.0, 0.8333, 0.2082], ["C", 0.0, 0.3333, 0.2082], ["H", 0.1667, 0.6667, 0.229], ["H", 0.3333, 0.0, 0.229], ["H", 0.1667, 0.1667, 0.229], ["H", 0.3333, 0.5, 0.229], ["H", 0.5, 0.8333, 0.229], ["H", 0.5, 0.3333, 0.229], ["H", 0.6667, 0.6667, 0.229], ["H", 0.8333, 0.0, 0.229], ["H", 0.6667, 0.1667, 0.229], ["H", 0.8333, 0.5, 0.229], ["H", 0.0, 0.8333, 0.229], ["H", 0.0, 0.3333, 0.229], ["Sr", 0.5521, 0.4731, 0.7552], ["O", 0.9041, 0.5817, 0.8169], ["O", 0.6059, 0.1563, 0.917], ["O", 0.507, 0.4918, 0.5657], ["Ga", 0.7458, 0.4042, 0.8112], ["Sr", 0.8047, 0.8273, 0.7325], ["O", 0.9455, 0.1478, 0.9044], ["O", 0.5046, 0.0084, 0.9675], ["Sr", 0.7982, 0.8997, 0.8696], ["O", 0.3294, 0.1619, 0.565], ["O", 0.2451, 0.6613, 0.9126], ["O", 0.2148, 0.2918, 0.6991], ["Sr", 0.0249, 0.8662, 0.5973], ["O", 0.5145, 0.6605, 0.6579], ["Ga", 0.0554, 0.1054, 0.8274], ["O", 0.2142, 0.6228, 0.6887], ["O", 0.6196, 0.96, 0.6064], ["O", 0.0207, 0.992, 0.6405], ["O", 0.3977, 0.9571, 0.7328], ["Sr", 0.4515, 0.3108, 0.9346], ["O", 0.3724, 0.3491, 0.6145], ["O", 0.3295, 0.4068, 0.9044], ["O", 0.6538, 0.3082, 0.7287], ["O", 0.2752, 0.5516, 0.8229], ["Sr", 0.4382, 0.8085, 0.8231], ["O", 0.3142, 0.0803, 0.6658], ["O", 0.6452, 0.0794, 0.6698], ["Ga", 0.7552, 0.4722, 0.706], ["O", 0.3457, 0.5099, 0.7478], ["Ga", 0.8375, 0.356, 0.7466], ["Sr", 0.4453, 0.8274, 0.6735], ["O", 0.5019, 0.4963, 0.9663], ["O", 0.0665, 0.9357, 0.7389], ["O", 0.2517, 0.1853, 0.8397], ["Sr", 0.2864, 0.1104, 0.7152], ["Sr", 0.1348, 0.7589, 0.7193], ["Sr", 0.3466, 0.5846, 0.8702], ["Sr", 0.4735, 0.6587, 0.9372], ["O", 0.9582, 0.1603, 0.8496], ["O", 0.6508, 0.8244, 0.9678], ["O", 0.8195, 0.1481, 0.5654], ["O", 0.7458, 0.6997, 0.615], ["O", 0.3648, 0.6744, 0.5669], ["Sr", 0.1057, 0.3646, 0.927], ["Sr", 0.1552, 0.9909, 0.7823], ["Ga", 0.3458, 0.3225, 0.5801], ["O", 0.09, 0.1939, 0.7952], ["O", 0.5869, 0.8234, 0.7135], ["Ga", 0.1765, 0.0146, 0.9532], ["O", 0.2324, 0.0615, 0.92], ["O", 0.9818, 0.0017, 0.5652], ["O", 0.0209, 0.7427, 0.8908], ["O", 0.6754, 0.5864, 0.7115], ["O", 0.0119, 0.0002, 0.9679], ["O", 0.0679, 0.4987, 0.8662], ["Sr", 0.8275, 0.2644, 0.8816], ["Sr", 0.0123, 0.3855, 0.8232], ["Sr", 0.7323, 0.8572, 0.5793], ["Sr", 0.344, 0.8428, 0.5943], ["Sr", 0.3418, 0.383, 0.8069], ["O", 0.9315, 0.4659, 0.9178], ["Sr", 0.0102, 0.34, 0.5945], ["O", 0.1686, 0.809, 0.6296], ["O", 0.8666, 0.6622, 0.967], ["Sr", 0.4191, 0.5481, 0.7007], ["O", 0.508, 0.0059, 0.5635], ["O", 0.3298, 0.165, 0.97], ["Sr", 0.456, 0.758, 0.7539], ["O", 0.6532, 0.2983, 0.5642], ["O", 0.7893, 0.325, 0.7807], ["Sr", 0.8088, 0.0896, 0.6396], ["Sr", 0.0891, 0.7621, 0.8443], ["O", 0.0323, 0.3347, 0.6443], ["Sr", 0.0864, 0.6218, 0.9534], ["Ga", 0.1395, 0.9231, 0.655], ["Sr", 0.0395, 0.3673, 0.6943], ["O", 0.1719, 0.8387, 0.5655], ["O", 0.3107, 0.6594, 0.9687], ["Sr", 0.7683, 0.7081, 0.6623], ["O", 0.9846, 0.5004, 0.5675], ["O", 0.1557, 0.3298, 0.9682], ["Ga", 0.6538, 0.1687, 0.9511], ["O", 0.7139, 0.2755, 0.8378], ["O", 0.9274, 0.5193, 0.725], ["Sr", 0.2073, 0.2419, 0.6514], ["O", 0.1773, 0.8566, 0.9686], ["O", 0.6573, 0.7315, 0.7702], ["O", 0.8208, 0.1764, 0.9665], ["O", 0.1871, 0.3346, 0.566], ["Sr", 0.7412, 0.7004, 0.8118], ["O", 0.8324, 0.6911, 0.5641], ["O", 0.598, 0.7454, 0.8442], ["Sr", 0.1615, 0.1736, 0.8843], ["Sr", 0.3573, 0.9286, 0.9063], ["Sr", 0.6469, 0.0726, 0.7148], ["Sr", 0.5761, 0.2328, 0.6504], ["Sr", 0.4461, 0.1271, 0.8387], ["O", 0.3569, 0.8924, 0.8603], ["Sr", 0.828, 0.9825, 0.9387], ["O", 0.9777, 0.906, 0.8277], ["O", 0.5842, 0.4152, 0.8018], ["Sr", 0.4893, 0.6085, 0.6143], ["Sr", 0.1404, 0.2697, 0.7497], ["Sr", 0.5109, 0.1436, 0.7691], ["Sr", 0.8126, 0.6335, 0.9216], ["Ga", 0.6613, 0.1353, 0.5849], ["O", 0.7419, 0.2625, 0.6128], ["O", 0.771, 0.4583, 0.6706], ["O", 0.3649, 0.9715, 0.8007], ["O", 0.7028, 0.7709, 0.9101], ["Ga", 0.0679, 0.599, 0.8947], ["O", 0.0259, 0.7846, 0.6792], ["O", 0.3402, 0.219, 0.7603], ["Sr", 0.7549, 0.4941, 0.5922], ["O", 0.8963, 0.2342, 0.7329], ["O", 0.6605, 0.3287, 0.9672], ["Sr", 0.0382, 0.5869, 0.6553]]}, "definitions": "The barrier for holes is the channel's valence edge less the insulator's, and that for electrons is the insulator's conduction edge less the channel's. By our own rule, the glass's valence edge passes over one filled level for every 20 anions, which in oxides usually puts it 0.2 to 0.7 eV under the highest, and with nitrogen can put it further. Its conduction edge passes over up to as many empty levels that are spread over fewer than ten atoms.", "run_times": ["r²SCAN and HSE06 on the channel's crystal (8 atoms): 8 s on 16 vCPUs (Intel Xeon).", "melt, quench and vibrations of the glass with PET-MAD, 6 runs (105 atoms): 893 to 1,102 s each on 4 vCPUs (Intel Xeon).", "r²SCAN relaxation of the glass in the DFT code, 6 runs (105 atoms): 218 to 1,026 s each on 16 vCPUs (AMD EPYC, Intel Xeon).", "levels of the glass in the DFT code, once with HSE06 and twice with dielectric-dependent PBE0, 6 runs (105 atoms): 421 to 1,107 s each on 16 vCPUs (AMD EPYC, Intel Xeon).", "melt and quench of the insulator on the channel with PET-MAD, 10 runs (285 atoms): 1,102 to 1,656 s each on 16 vCPUs (AMD EPYC).", "r²SCAN relaxation of the stack in the DFT code, 10 runs (381 atoms): 275 to 847 s each on 16 vCPUs (AMD EPYC, Intel Xeon)."]}